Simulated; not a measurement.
{"formula": "Sr2NiCmO6", "space_group": "Fm-3m", "property": "Bader charges", "method": {"name": "r²SCAN+U (U = 2.4 eV on Ni), with Bader's analysis of the density", "program": "our DFT code", "known_error": "In our tests on over 100 crystals, our DFT code's and VASP's mean charges of an element differed by 0.01 e in the median, and by about 0.3 e at most, in perchlorates, where our DFT code's match a calculation with all the electrons."}, "notes": ["A Bader charge is not an oxidation state: in a salt it's usually smaller, and in an alloy it also counts how the atoms share the space.", "Our own script averages the atoms' charges, and gives any maximum of the density on a bond between two like atoms of a non-metal or metalloid to those atoms.", "The values leave out spin–orbit coupling.", "The remaining notes are on the crystal's structure and ground state.", "Nearly all the compounds of Cm from which the hull is built are copies of like elements' compounds, so a missing competing phase is likelier than usual.", "The ground state's two gaps alone don't show whether spin–orbit coupling has inverted the bands.", "In our tests on oxides, the gap in r²SCAN with a U missed measured ones by 0.5 eV on average, and was about as often too wide as too narrow.", "r²SCAN+U can choose the wrong magnetic order, or give one to a crystal that really has none."], "structure": {"cell": {"a": 8.071}, "sites": [["Sr", "8c", 0.25, 0.25, 0.25], ["Ni", "4a", 0, 0, 0], ["Cm", "4b", 0.5, 0.5, 0.5], ["O", "24e", 0.2429, 0, 0]], "relaxed_in": "r²SCAN+U (U = 2.4 eV on Ni)", "starting_structure": "a guess, made by putting other elements into another crystal's structure, with its cell estimated from like compounds, by learned potentials and a fit to DFT's volumes"}, "values": {"mean_charges_e": {"Sr": 1.64, "Ni": 1.44, "Cm": 2.3, "O": -1.17}, "mean_basin_volumes_Å3": {"Sr": 16.6, "Ni": 7.5, "Cm": 13.2, "O": 12.9}}, "ground_state": {"method": "r²SCAN+U", "program": "our DFT code", "energy_above_hull_meV_per_atom": 47, "magnetic_order": "ferromagnetic"}, "run_times": {"this_property": ["Our DFT code, r²SCAN+U single point with Bader charges (10 atoms, 7×7×7 k-mesh, spin-polarised): 11 s on 4 vCPUs (AMD EPYC)."]}}